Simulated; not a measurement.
{"formula": "Cu2ZnSnSe4", "space_group": "I-42m", "property": "a first look at the phonon spectrum and its stability", "method": {"name": "harmonic phonons in a learned potential, starting from the crystal as relaxed in r²SCAN", "program": "the learned potential PET-OMAD", "settings": {"potential": "PET-OMAD"}, "run_in": "PET-OMAD", "by_quantity": ["standard entropy: PET-OMAD, harmonic, on a structure that the potential relaxed and DFT didn't, at 298 K", "heat capacity: PET-OMAD, harmonic, at constant volume, on a structure that the potential relaxed and DFT didn't, at 298 K", "highest phonon at Γ without LO–TO splitting: PET-OMAD, harmonic, on a structure that the potential relaxed and DFT didn't"], "in_general": "The potential, and not DFT, relaxes the crystal. Force constants come from moving each atom in a supercell. A potential has no electric fields or spins, so the LO–TO splitting is missing. In PET-MAD, 14 of 217 non-magnetic crystals known at room temperature have imaginary modes, and nine in ten of the stable ones' entropies lie within 8% of measured ones (CRC Handbook; Robie and Hemingway, 1995). The potential gives the forces, and no DFT is run. Our own scripts relax the crystal, and find the force constants and frequencies at the calculated wavevectors. phonopy interpolates, and the scripts sum over its modes."}, "notes": ["Dispersion: every mode's frequency in cm⁻¹ along three lines from Γ, in the reciprocal axes of the conventional cell, up to the wave that doubles the primitive cell. A point with * is interpolated."], "structure": {"cell": {"a": 5.689, "c": 11.422}, "sites": [["Cu", "4d", 0, 0.5, 0.25], ["Zn", "2a", 0, 0, 0], ["Sn", "2b", 0, 0, 0.5], ["Se", "8i", 0.2411, 0.2411, 0.1342]], "relaxed_in": "r²SCAN", "starting_structure": "a calculated one from the Materials Project"}, "values": {"has_no_imaginary_phonon_by_a_learned_potential": true, "lowest_optical_phonon_at_Γ_(negative_if_imaginary)_by_a_learned_potential_in_cm⁻¹": 59, "highest_phonon_at_Γ_without_the_LO_shift_by_a_learned_potential_in_cm⁻¹": 222, "lowest_phonon_among_the_waves_that_double_the_cell_(negative_if_imaginary)_by_a_learned_potential_in_cm⁻¹": 42, "most_imaginary_phonon_(negative_or_0_if_there_is_none)_by_a_learned_potential_in_cm⁻¹": 0, "top_of_the_phonon_spectrum_by_a_learned_potential_in_cm⁻¹": 238, "mean_phonon_frequency_by_a_learned_potential_in_cm⁻¹": 142, "ratio_of_the_lowest_phonon_gap's_upper_edge_to_its_lower_(1_if_there_is_no_gap)_by_a_learned_potential": 1, "zero-point_energy_by_a_learned_potential_in_meV_per_atom": 26.4, "vibrational_entropy_at_298_K_by_a_learned_potential_in_J/(K·mol_of_atoms)": 38.5, "harmonic_heat_capacity_at_298_K_by_a_learned_potential_in_J/(K·mol_of_atoms)": 23.8}, "notes_on_the_results": {"notes": ["Harmonic phonons in the learned potential PET-OMAD, which learned PBEsol, from moving each atom in a supercell at least 16 Å across. The potential itself relaxed the crystal, to 22.64 Å³ per atom, and every value here is for that structure, which DFT didn't relax.", "Stability: no mode is imaginary at the wavevectors that were calculated, and the interpolation finds none between them, though it can miss a weak instability to a uniform strain.", "At Γ the optical modes are at 59 (×2), 65, 77, 83 (×2), 151, 157 (×2), 170, 176, 184, 190 (×2), 199 (×2), 205, 211 (×2), 216 and 222 cm⁻¹. The whole spectrum's top is 238 cm⁻¹.", "On the zone's boundary, where a wave doubles the cell, the lowest mode at each point is 42 cm⁻¹ at q = (1/2, 1/2, 0), 47 cm⁻¹ at q = (0, 0, 1) and 50 cm⁻¹ at q = (1/2, 0, 1/2). The softest has 51% of its kinetic energy on Cu and 49% on Se, and moves the atoms mostly perpendicular to c. Cu moves furthest. Here q is in the reciprocal axes of the conventional cell.", "The spectrum has no gap wider than 6 cm⁻¹.", "The mean frequency is 142 cm⁻¹. By element it is 126 for Cu, 139 for Zn, 132 for Sn and 153 for Se. At 298 K the root-mean-square displacement along one axis, averaged over all directions, is 0.135 Å for Cu, 0.122 Å for Zn, 0.106 Å for Sn and 0.109 Å for Se.", "The zero-point energy is 26.4 meV per atom, and the vibrational free energy, with it, is −38 meV per atom at 298 K, −188 at 600 K and −447 at 1000 K. At 298 K the entropy is 38.5 and the heat capacity at constant volume 23.8 J/(K·mol of atoms), which is 95% of 3R. These leave out anharmonicity, thermal expansion and any part of the electrons or spins.", "Along (ζ, 0, 0), ζ = 0: 0 (×3), 59 (×2), 65, 77, 83 (×2), 151, 157 (×2), 170, 176, 184, 190 (×2), 199 (×2), 205, 211 (×2), 216, 222; ζ = 1/4*: 31, 33, 55, 62, 66, 68, 70, 80, 83, 146, 147, 151, 173, 178, 183, 193, 196, 199, 200, 206, 207, 217, 218, 221; ζ = 1/2: 50, 51, 53, 55, 73, 76, 78, 79, 104, 128, 132, 152, 169, 176, 191, 196, 196, 198, 201, 204, 207, 213, 222, 225; ζ = 3/4*: 48, 52, 54, 59, 65, 66, 70, 76, 108, 114, 146, 160, 172, 179, 193, 194, 196, 197, 198, 199, 208, 213, 220, 231; ζ = 1: 47 (×2), 52, 54 (×2), 63, 70 (×2), 100, 108, 165 (×2), 175, 186, 188, 194 (×2), 195 (×2), 197, 208, 214 (×2), 238.", "Along (ζ, ζ, 0), ζ = 0: as above; ζ = 1/8*: 16, 24, 43, 58, 63, 68, 73, 81, 83, 150, 150, 152, 173, 180, 180, 190, 195, 198, 202, 205, 210, 211, 220, 221; ζ = 1/4: 30, 47, 57, 58, 61, 74, 75, 78, 83, 142, 146, 152, 174, 180, 185, 191, 196, 200, 204, 204, 208, 211, 218, 228; ζ = 3/8*: 41, 51, 51, 55, 57, 58, 65, 80, 109, 140, 142, 153, 176, 184, 190, 191, 195, 199, 200 (×2), 211, 211, 213, 231; ζ = 1/2: 42, 44, 47, 48, 49, 52, 73, 77, 126, 132, 142, 154, 179, 189, 191, 194, 194 (×2), 196, 198, 209, 211, 214, 230.", "Along (0, 0, ζ), ζ = 0: as above; ζ = 1/4*: 18 (×2), 28, 58 (×2), 63, 75, 82 (×2), 148, 158 (×2), 172, 177, 182, 191 (×2), 199 (×2), 204, 212 (×2), 217, 225; ζ = 1/2: 32 (×2), 54, 57 (×2), 59, 71, 77 (×2), 139, 161 (×2), 174, 181, 182, 191 (×2), 198 (×2), 202, 212 (×2), 214, 232; ζ = 3/4*: 43 (×2), 54, 56 (×2), 65, 72 (×2), 80, 125, 164 (×2), 175, 184, 185, 193 (×2), 196 (×2), 199, 210, 213 (×2), 237; ζ = 1: 47 (×2), 52, 54 (×2), 63, 70 (×2), 100, 108, 165 (×2), 175, 186, 188, 194 (×2), 195 (×2), 197, 208, 214 (×2), 238."], "on_the_method": {"caveats": ["This is the stannite ordering. Neutron studies find the kesterite ordering, with Cu and Zn partly mixed."]}}, "run_times": {"this_calculation": ["The learned potential PET-OMAD, relaxation, and finite-displacement phonons in a supercell (256 atoms, 48 displacements): 39 s on 4 vCPUs (AMD EPYC).", "phonopy, phonon spectrum and thermal properties from given force constants (8 atoms): 1 s on 4 vCPUs (Intel Xeon).", "phonopy, phonon dispersion from given force constants (8 atoms): 1 s on 4 vCPUs (Intel Xeon).", "Together these used 2.7 vCPU-minutes."]}}